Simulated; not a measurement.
{"formula": "NaCl", "space_group": "Fm-3m", "property": "sound speeds, the Debye temperature, and rough estimates of the thermal conductivity", "method": {"name": "Christoffel's equation for sound, starting from the crystal as relaxed in r²SCAN+D4", "program": "dft", "run_in": "r²SCAN+D4", "by_quantity": ["Debye temperature, longitudinal speed of sound, transverse speed of sound: r²SCAN+D4, from the elastic constants"], "in_general": "The elastic constants, from strained cells in the ground state's own method, give the speeds and the Debye temperature. Cahill's model gives the conductivity of a glass, and Slack's formula a rough one for the crystal, with no scattering calculated and the anharmonicity guessed from Poisson's ratio. In our test on 51 measured crystals, with r²SCAN's elastic constants, Slack's was typically off by a factor of 2.6, either way. The ground state's own program gives the stresses. Our own scripts fit the elastic constants to them, and apply the published formulas."}, "values": {"longitudinal_sound_speed_of_a_polycrystal_in_km/s": 4.82, "shear_sound_speed_of_a_polycrystal_in_km/s": 2.81, "Debye_mean_of_the_sound_speeds_in_km/s": 3.09, "highest_sound_speed_in_any_direction_in_km/s": 5.27, "lowest_sound_speed_in_any_direction_in_km/s": 2.49, "acoustic_impedance_of_a_polycrystal_in_MRayl": 10.7, "Debye_temperature_from_the_elastic_constants_in_K": 329, "least_lattice_thermal_conductivity_at_300_K_by_Cahill's_model_in_W/(m_K)": 0.69, "lattice_thermal_conductivity_at_300_K_by_Slack's_formula_in_W/(m_K)": 9.2}, "structure": {"cell": {"a": 5.589}, "sites": [["Na", "4a", 0, 0, 0], ["Cl", "4b", 0.5, 0.5, 0.5]], "relaxed_in": "r²SCAN+D4", "starting_structure": "a measured one from the Crystallography Open Database"}, "notes_on_the_results": {"notes": ["Sound, from the elastic constants by the DFT code's r²SCAN+D4: in a polycrystal 4.82 km/s lengthwise and 2.81 in shear, from a bulk modulus of 28.2 GPa, a shear modulus of 17.6 GPa and a density of 2.22 g/cm³. Its acoustic impedance is 10.7 MRayl.", "The three waves' speeds in km/s are 5.27, 2.49 and 2.49 along a. Over all directions they range from 2.49 to 5.27.", "Debye temperature: 329 K, from a mean speed of 3.09 km/s, which is over the single crystal's directions and weights the slowest waves most.", "Cahill's model gives 0.69 W/(m K) at 300 K for the conductivity that its lattice would have as a glass, which is roughly the least that it could have.", "Slack's formula gives 9.2 W/(m K) at 300 K, for 2 atoms in the primitive cell and a Grüneisen parameter of 1.46, which is only guessed from Poisson's ratio, 0.24. No scattering of phonons was calculated.", "A scan of these strained cells with the program dftd4 found no sharp step in D4."]}, "run_times": {"this_calculation": ["r²SCAN+D4 relaxation in a fixed cell for the elastic constants, 3 runs (2 atoms, 432 k-points, 1 step): 2 s each on 4 vCPUs (Intel Xeon), summing to 6 s.", "dftd4, D4 dispersion coefficients under strain (2 atoms): 1 s on 4 vCPUs (AMD EPYC).", "Together these used 28 vCPU-seconds."]}}